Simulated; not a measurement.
{"formula": "ZnS", "space_group": "P3m1", "property": "refractive index and optical absorption", "method": {"name": "r²SCAN by independent particles, moved to HSE06's gap, without excitons, local fields, phonons or spin–orbit coupling", "program": "dft", "known_error": "In our tests on 54 crystals with direct gaps over 1.2 eV, it missed the refractive index measured below the gap by 3% on average, while Abbe numbers were about a quarter too high, and absorption near the edge was often only half the measured."}, "notes": ["The onsets share the error of HSE06's gap. In our tests on 150 semiconductors to which it gave 1 to 4 eV, HSE06 missed the measured gap by 0.3 eV on average, and was up to about 1 eV too narrow in ionic ones.", "The remaining notes are on the crystal's structure and ground state.", "The gap in r²SCAN is typically 20 to 30% too narrow, by our tests."], "structure": {"cell": {"a": 3.811, "c": 56.03}, "sites": [["Zn", "1a", 0, 0, 0], ["Zn", "1a", 0, 0, 0.1112], ["Zn", "1a", 0, 0, 0.2778], ["Zn", "1a", 0, 0, 0.4445], ["Zn", "1a", 0, 0, 0.6111], ["Zn", "1a", 0, 0, 0.7777], ["Zn", "1b", "1/3", "2/3", 0.0556], ["Zn", "1b", "1/3", "2/3", 0.2223], ["Zn", "1b", "1/3", "2/3", 0.3889], ["Zn", "1b", "1/3", "2/3", 0.5556], ["Zn", "1b", "1/3", "2/3", 0.7222], ["Zn", "1b", "1/3", "2/3", 0.8889], ["Zn", "1c", "2/3", "1/3", 0.1667], ["Zn", "1c", "2/3", "1/3", 0.3334], ["Zn", "1c", "2/3", "1/3", 0.5], ["Zn", "1c", "2/3", "1/3", 0.6667], ["Zn", "1c", "2/3", "1/3", 0.8333], ["Zn", "1c", "2/3", "1/3", 0.9445], ["S", "1a", 0, 0, 0.0416], ["S", "1a", 0, 0, 0.1529], ["S", "1a", 0, 0, 0.3195], ["S", "1a", 0, 0, 0.4861], ["S", "1a", 0, 0, 0.6528], ["S", "1a", 0, 0, 0.8194], ["S", "1b", "1/3", "2/3", 0.0973], ["S", "1b", "1/3", "2/3", 0.2639], ["S", "1b", "1/3", "2/3", 0.4306], ["S", "1b", "1/3", "2/3", 0.5972], ["S", "1b", "1/3", "2/3", 0.7638], ["S", "1b", "1/3", "2/3", 0.9306], ["S", "1c", "2/3", "1/3", 0.2084], ["S", "1c", "2/3", "1/3", 0.375], ["S", "1c", "2/3", "1/3", 0.5417], ["S", "1c", "2/3", "1/3", 0.7083], ["S", "1c", "2/3", "1/3", 0.8749], ["S", "1c", "2/3", "1/3", 0.9861]], "relaxed_in": "r²SCAN", "starting_structure": "a calculated one from the Materials Project"}, "values": {"refractive_index_at_long_wavelengths": 2.28, "electronic_permittivity": 5.21, "refractive_index_at_589_nm": 2.37, "birefringence_at_long_wavelengths": 0.002, "birefringence_at_589_nm": 0.003, "abbe_number": 20, "onset_of_direct_absorption_at_1_per_μm_eV": 3.4, "onset_above_band_gap_eV": 0.03, "onset_of_direct_absorption_at_10_per_μm_eV": 4.56, "direct_absorption_at_589_nm_per_μm": 0, "efficiency_of_an_ideal_solar_cell_0.5_μm_thick_by_direct_absorption_percent": 1.6}, "measured": ["Measured on ZnS (phase not stated): electronic permittivity 5.1 (square of refractive index).", "Measured on ZnS (phase not stated): electronic permittivity 5.17.", "Measured on ZnS (zincblende, F-43m): electronic permittivity 5.15.", "Measured on ZnS (zincblende, F-43m): refractive index 2.25 (at 10600 nm).", "Measured on ZnS (phase not stated): refractive index 2.356 (Ag-activated).", "Measured on ZnS (phase not stated): refractive index 2.356 (298 K).", "Measured on ZnS (wurtzite, P63mc): size of the birefringence 0.004 (single crystal, at 1400 nm).", "Measured on ZnS (wurtzite, P63mc): size of the birefringence 0.02."], "ground_state": {"method": "r²SCAN", "program": "dft", "energy_above_hull_meV_per_atom": 0, "magnetic_order": "none"}, "notes_on_the_results": {"notes": ["Every transition is moved up by 0.67 eV, which makes the least direct gap 3.38 eV, as in HSE06. That is also its band gap.", "The transition across r²SCAN's least direct gap, at Γ, is allowed: its Kane energy 2|p|²/m is 10.66 eV, as a mean over polarisations (10 across c and 11 along c). That is summed over the 3 transitions within about 0.03 eV of the lowest.", "The polarisations' onsets lie close together: their spread, from where one reaches 1 per μm to where all do, is 0.01 eV.", "Up to 10 eV, the mean ε₂, smoothed by 0.1 eV, has peaks of 17 at 7.1 eV and 9.0 at 8.6 eV."]}, "run_times": {"this_property": ["HSE06 single point with band energies (36 atoms, 36 k-points, bands at 1 k-point): 50 s on 32 vCPUs (AMD EPYC).", "r²SCAN single point with independent-particle optics (36 atoms, 64 k-points, 298 bands, k·p interpolation between the k-points): 62 s on 16 vCPUs (AMD EPYC).", "r²SCAN single point with independent-particle optics (36 atoms, 64 k-points, 1 k-point for the optics, 64 empty bands): 31 s on 16 vCPUs (AMD EPYC).", "Together these used 51 vCPU-minutes."]}}